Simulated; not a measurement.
{"material": "amorphous Zr₄₅Hf₃₆Mg₁₉ oxide", "nominal_atomic_percent": {"Hf": 12.81, "Mg": 6.76, "O": 64.41, "Zr": 16.01}, "how_its_cells_were_made": "The learned potential PET-MAD-S 1.6 cooled 6 melts of about 100 atoms (starting temperature 4300 to 4500 K) at 95 to 290 K/ps, with its pressure corrected to DFT's, to 45% of their starting temperature, and then to 300 K in a few ps. VASP, in r²SCAN+rVV10 without spin, then relaxed each glass's atoms and volume at 0 K. Springs kept the hot anions from pairing. So fast a quench leaves more disorder than a real glass has, and the composition may really crystallise or unmix.", "cell": "Number 2 of 6. One cell's values scatter about the glass's.", "atoms_in_the_cell": {"Hf": 13, "Mg": 7, "O": 65, "Zr": 16}, "structure": {"method": "A learned potential's quench, last relaxed in r²SCAN+rVV10 by our DFT code.", "cubic_cell_side_angstrom": 10.672, "positions_angstrom": {"Hf": [[8.27, 10.56, 1.97], [0.45, 4.46, 2.98], [6.51, 5.48, 6.53], [0.65, 9.7, 5.73], [6.14, 6.32, 2.93], [3.65, 9.52, 6.78], [5.24, 9.1, 0.37], [6.35, 5.78, 10.32], [9.33, 6.43, 0.88], [8.59, 3.18, 4.9], [8.2, 3.29, 8.44], [1.16, 5.13, 6.27], [0.8, 4.52, 10.01]], "Mg": [[1.11, 9.09, 9.07], [3.41, 3.68, 2.47], [8.65, 3.1, 1.15], [0.41, 2.65, 7.59], [8.48, 9.0, 10.29], [2.82, 10.64, 0.69], [6.27, 9.13, 7.92]], "O": [[1.55, 3.13, 6.11], [4.93, 0.03, 7.8], [1.6, 9.93, 2.09], [1.57, 1.57, 1.04], [7.91, 7.04, 10.09], [5.31, 5.82, 4.95], [9.62, 1.27, 1.12], [7.76, 7.2, 6.34], [8.15, 8.92, 8.38], [4.42, 5.89, 10.6], [4.16, 5.67, 2.65], [1.72, 2.67, 9.25], [2.01, 0.07, 9.58], [1.94, 4.67, 1.41], [2.58, 8.59, 5.29], [1.77, 0.3, 4.27], [2.17, 6.02, 9.72], [9.78, 3.03, 9.7], [4.85, 8.11, 3.73], [5.96, 7.48, 1.3], [7.08, 10.28, 6.31], [10.53, 8.24, 4.55], [0.69, 7.2, 0.98], [7.1, 3.71, 10.21], [2.2, 0.3, 6.78], [9.67, 2.84, 3.19], [7.4, 1.37, 8.31], [5.2, 8.23, 6.46], [1.65, 2.82, 3.43], [10.38, 1.0, 8.2], [1.92, 5.37, 4.28], [0.54, 4.56, 8.03], [4.8, 2.57, 1.55], [10.16, 6.18, 9.67], [6.92, 1.98, 4.74], [7.18, 1.74, 1.82], [10.24, 9.83, 10.13], [8.14, 5.26, 7.96], [9.01, 8.46, 1.49], [9.98, 6.33, 2.91], [4.68, 2.78, 9.33], [7.72, 4.96, 4.73], [9.81, 0.23, 5.66], [10.56, 9.01, 7.44], [9.91, 10.3, 3.07], [4.53, 10.65, 4.92], [7.52, 7.54, 3.83], [4.5, 0.39, 10.31], [10.23, 4.68, 4.89], [7.41, 5.39, 1.56], [7.07, 10.16, 0.31], [10.11, 4.5, 1.09], [4.23, 2.61, 4.04], [6.65, 3.48, 6.89], [2.96, 6.04, 6.68], [10.36, 6.57, 6.55], [9.27, 2.84, 6.71], [2.77, 8.42, 8.18], [4.09, 2.19, 6.79], [5.33, 8.14, 9.33], [4.43, 10.53, 2.16], [6.87, 10.27, 3.38], [5.56, 5.75, 8.27], [3.33, 8.53, 0.57], [2.34, 7.64, 2.98]], "Zr": [[0.22, 8.46, 2.52], [3.34, 1.47, 8.71], [0.56, 1.19, 2.67], [5.58, 1.37, 3.18], [2.79, 6.59, 1.14], [3.44, 6.62, 4.63], [0.23, 1.1, 10.14], [5.81, 1.94, 10.67], [3.22, 9.51, 3.41], [9.21, 6.57, 4.83], [9.12, 7.04, 8.09], [6.43, 8.93, 4.87], [2.77, 1.88, 5.23], [6.0, 1.52, 6.64], [8.94, 10.6, 7.43], [3.73, 6.68, 8.64]]}}, "density": {"method": "The volume that VASP's r²SCAN+rVV10 gave after the learned potential's quench.", "known_error": "It was 4% from the measured density (root mean square) in 45 oxide glasses and dense films.", "g_per_cm3": 6.82}, "thermal_conductivity": {"method": "Calculated by the harmonic theory of Allen and Feldman, in r²SCAN+rVV10 without spin, by our plane-wave PAW DFT code. That relaxed the cell's atoms again at its volume, to 0.003 eV/Å, and found its force constants by perturbation theory, at 500 eV and Γ. They were interpolated to 4×4×4 wavevectors, with the long-ranged forces of the Born charges. A mode's diffusivity sums its couplings to the others by the heat flux, and we gave that sum's delta function a Gaussian's standard deviation of 1.2 meV, which is four spacings of the lower half of the modes. The modes have Bose–Einstein statistics, and the structure is frozen at every temperature. Anharmonicity, the long free paths of sound waves, any electrons' heat and a film's interfaces are left out.", "known_error": "It usually reads low, and it failed its check on films. For about 55 bulk oxide glasses at room temperature, it gave a median 0.8 of the measured value, and 0.65 to 1.1 for eight in ten. About a quarter of those were measured as diffusivities, which we multiplied by our own heat capacities. For 19 oxide and nitride films the median was 0.8 too, but that range was 0.5 to 1.6, and it predicted the changes between one laboratory's films no better than assuming none. In–Zn and In–Ga–Zn oxides read 0.45 to 0.75, and no oxide of Hf or Zr could be checked. Other temperatures are nearly unchecked, and the cold values can be much lower still, as Si₃N₄'s was at 100 K.", "at_300_k_w_per_m_k": 0.937, "along_x_y_and_z_at_300_k_w_per_m_k": [0.965, 0.819, 1.03], "by_temperature_w_per_m_k": {"100 K": 0.43, "150 K": 0.62, "200 K": 0.763, "250 K": 0.865, "300 K": 0.937, "400 K": 1.02, "500 K": 1.07, "600 K": 1.1}}, "dielectric_response": {"method": "Perturbation theory in r²SCAN+rVV10 by our DFT code, on a shifted 2×2×2 mesh, with the ions' part from the harmonic modes at Γ. One soft mode can dominate that part in a cell.", "known_error": "These weren't themselves checked against measurements. In 356 oxide cells both constants were a median 2% above those of a method in VASP, whose static constant erred by about 25% against measured oxides. That one was 1.6 to 1.8 times too high for five of nine films with much La or Zr, and only 0.4 to 0.6 of the four highest measured constants, those of Nb₂O₅, SrTa₂O₆, LaLuO₃ and a bismuth borate.", "electronic_dielectric_constant": 4.36, "static_dielectric_constant": 28.3, "mean_born_charges_e": {"Hf": 5.06, "Mg": 2.16, "O": -2.47, "Zr": 4.96}}, "notes_on_the_results": {"remarks": ["1 of the 6 melts showed Bragg peaks at first, and ended amorphous only when cooled again, faster."]}, "run_times": ["r²SCAN+rVV10 relaxation, perturbation theory with a field and Allen–Feldman sums in our DFT code (101 atoms): 694 s on 16 vCPUs (AMD EPYC)."]}